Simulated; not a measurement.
{"series": "on several surfaces: Ru(EtCp)(dmpd) binds at X–H and loses dmpd as Hdmpd", "what_changes": "the surface", "about": "These values are gathered from the members' own records, and the series may have further members that aren't given here. A pair of members is compared in the methods that have both. The methods disagree on it if two put it in opposite orders, each by more than any stated margin, and it's otherwise too close to tell if one is within that margin. Signs are counted likewise. A percentage is null where the mean size is within the margin. Agreement between methods doesn't show that they're right.", "quantities": [{"quantity": "the barrier from the lowest earlier minimum on the surface to the saddle, in eV", "methods_and_checks": [{"for": ["Si(100)-(2×1), with one H on each dimer atom"], "about": "Plane-wave PAW DFT on slabs in the DFT code, with no zero-point terms. A learned potential proposed the structures, r²SCAN+rVV10 converged them, and any other method is a single point on those. This sort of step hasn't been checked against measurements. Where 17 of our saddles' energies from the gas were set against experiments, mostly for small molecules on silicon and metals, r²SCAN+rVV10 was off by 0.38 eV on average (70% of their mean size), and too low in 16. On the same structures the error was 0.30 eV (55%) in rev-vdW-DF2, 0.28 eV (51%) in RPBE. RPBE has no dispersion term, so can put a state that dispersion binds, as it does a large adsorbed molecule, far too high. The methods' agreement is therefore also counted without it. A value “on a cluster” is a hybrid's on the slab, corrected to the named method on a cluster that is cut from it, and so isn't independent of that hybrid's."}, {"for": ["hydroxylated monoclinic HfO₂(-111), with 2.3 terminal OH and 2.3 bridging OH per nm²", "hydroxylated α-Al₂O₃(0001), with 15.3 bridging OH per nm²", "α-cristobalite SiO₂(101) with 4.9 single silanols per nm²", "β-Si₃N₄(0001) with 6.0 NH₂ and 6.0 NH per nm²"], "about": "Plane-wave PAW DFT on slabs in the DFT code, with no zero-point terms. A learned potential proposed the structures, r²SCAN+rVV10 converged them, and any other method is a single point on those. This sort of step missed our check against measurements. Against 4 measured apparent activation energies, of silanes with silica's OH and of water with Al–CH₃, with zero-point terms added, r²SCAN+rVV10 was off by 0.27 eV on average (31% of their mean size), and too low in 2. On the same structures the error was 0.26 eV (30%) in HSE06-D3(BJ), 0.28 eV (33%) in rev-vdW-DF2, 0.48 eV (56%) in RPBE. Of 5 differences over 0.3 eV between those cases, r²SCAN+rVV10 had the right sign in 3, and was off by 0.45 eV (55%) on average. One reference was measured in supercritical CO₂, and one is our slope through two measured rates. No barrier of a metal precursor, or on a nitride, was checked. As a rough test of energies, one molecule's ligand exchanges in r²SCAN+rVV10 released this share of a whole cycle's measured heat, which includes the film's condensation: 72% for Al₂O₃. RPBE has no dispersion term, so can put a state that dispersion binds, as it does a large adsorbed molecule, far too high. The methods' agreement is therefore also counted without it."}], "members": [{"member": "Si(100)-(2×1), with one H on each dimer atom", "r²SCAN+rVV10": 1.36, "HSE06-D3(BJ)": 1.37, "rev-vdW-DF2": 1.31, "RPBE": 1.52, "ωB97M-V on a cluster": 1.62}, {"member": "hydroxylated monoclinic HfO₂(-111), with 2.3 terminal OH and 2.3 bridging OH per nm²", "note": "Its own record lists a doubt. Its largest rise ends at a product far above its lowest. Its saddle is very loose, or another motion's.", "r²SCAN+rVV10": 1.34, "HSE06-D3(BJ)": 1.34, "rev-vdW-DF2": 1.27, "RPBE": 1.53, "ωB97M-V": 1.48}, {"member": "hydroxylated α-Al₂O₃(0001), with 15.3 bridging OH per nm²", "note": "Only a part of the step has a saddle."}, {"member": "α-cristobalite SiO₂(101) with 4.9 single silanols per nm²", "r²SCAN+rVV10": 1.08, "HSE06-D3(BJ)": 1.25, "rev-vdW-DF2": 1.08, "RPBE": 1.36, "ωB97M-V": 1.13}, {"member": "β-Si₃N₄(0001) with 6.0 NH₂ and 6.0 NH per nm²", "r²SCAN+rVV10": 1.78, "HSE06-D3(BJ)": 1.96, "rev-vdW-DF2": 1.81, "RPBE": 2.74, "ωB97M-V": 2.12}], "agreement": {"margin": 0.03, "all methods but RPBE and ωB97M-V on a cluster": {"on_each_member's_sign": {"agree": 4, "disagree": 0}, "on_each_pair's_order": {"agree": 5, "disagree": 0, "too_close_to_tell": 1}}, "all methods": {"on_each_member's_sign": {"agree": 4, "disagree": 0}, "on_each_pair's_order": {"agree": 5, "disagree": 0, "too_close_to_tell": 1}}, "HSE06-D3(BJ) against r²SCAN+rVV10": {"on_each_member's_sign": {"agree": 4, "disagree": 0}, "on_each_pair's_order": {"agree": 5, "disagree": 0, "too_close_to_tell": 1}, "mean_difference": 0.09, "mean_absolute_difference_as_percent_of_the_mean_size": 6.5, "mean_absolute_difference_in_changes_between_members_as_percent_of_their_mean_size": 33.0}, "rev-vdW-DF2 against r²SCAN+rVV10": {"on_each_member's_sign": {"agree": 4, "disagree": 0}, "on_each_pair's_order": {"agree": 5, "disagree": 0, "too_close_to_tell": 1}, "mean_difference": -0.0225, "mean_absolute_difference_as_percent_of_the_mean_size": 2.7, "mean_absolute_difference_in_changes_between_members_as_percent_of_their_mean_size": 16.5}, "ωB97M-V against r²SCAN+rVV10": {"on_each_member's_sign": {"agree": 3, "disagree": 0}, "on_each_pair's_order": {"agree": 3, "disagree": 0}, "mean_difference": 0.177, "mean_absolute_difference_as_percent_of_the_mean_size": 12.6, "mean_absolute_difference_in_changes_between_members_as_percent_of_their_mean_size": 41.4}, "RPBE against r²SCAN+rVV10": {"on_each_member's_sign": {"agree": 4, "disagree": 0}, "on_each_pair's_order": {"agree": 5, "disagree": 0, "too_close_to_tell": 1}, "mean_difference": 0.398, "mean_absolute_difference_as_percent_of_the_mean_size": 28.6, "mean_absolute_difference_in_changes_between_members_as_percent_of_their_mean_size": 117.5}}}, {"quantity": "the largest rise on the whole way from the reactants to the products, any desorption included, in eV", "methods_and_checks": [{"for": ["Si(100)-(2×1), with one H on each dimer atom"], "about": "Plane-wave PAW DFT on slabs in the DFT code, with no zero-point terms. A learned potential proposed the structures, r²SCAN+rVV10 converged them, and any other method is a single point on those. This sort of step hasn't been checked against measurements. Where 17 of our saddles' energies from the gas were set against experiments, mostly for small molecules on silicon and metals, r²SCAN+rVV10 was off by 0.38 eV on average (70% of their mean size), and too low in 16. On the same structures the error was 0.30 eV (55%) in rev-vdW-DF2, 0.28 eV (51%) in RPBE. RPBE has no dispersion term, so can put a state that dispersion binds, as it does a large adsorbed molecule, far too high. The methods' agreement is therefore also counted without it. A value “on a cluster” is a hybrid's on the slab, corrected to the named method on a cluster that is cut from it, and so isn't independent of that hybrid's."}, {"for": ["hydroxylated monoclinic HfO₂(-111), with 2.3 terminal OH and 2.3 bridging OH per nm²", "hydroxylated α-Al₂O₃(0001), with 15.3 bridging OH per nm²", "α-cristobalite SiO₂(101) with 4.9 single silanols per nm²", "β-Si₃N₄(0001) with 6.0 NH₂ and 6.0 NH per nm²"], "about": "Plane-wave PAW DFT on slabs in the DFT code, with no zero-point terms. A learned potential proposed the structures, r²SCAN+rVV10 converged them, and any other method is a single point on those. This sort of step missed our check against measurements. Against 4 measured apparent activation energies, of silanes with silica's OH and of water with Al–CH₃, with zero-point terms added, r²SCAN+rVV10 was off by 0.27 eV on average (31% of their mean size), and too low in 2. On the same structures the error was 0.26 eV (30%) in HSE06-D3(BJ), 0.28 eV (33%) in rev-vdW-DF2, 0.48 eV (56%) in RPBE. Of 5 differences over 0.3 eV between those cases, r²SCAN+rVV10 had the right sign in 3, and was off by 0.45 eV (55%) on average. One reference was measured in supercritical CO₂, and one is our slope through two measured rates. No barrier of a metal precursor, or on a nitride, was checked. As a rough test of energies, one molecule's ligand exchanges in r²SCAN+rVV10 released this share of a whole cycle's measured heat, which includes the film's condensation: 72% for Al₂O₃. RPBE has no dispersion term, so can put a state that dispersion binds, as it does a large adsorbed molecule, far too high. The methods' agreement is therefore also counted without it."}], "members": [{"member": "Si(100)-(2×1), with one H on each dimer atom", "r²SCAN+rVV10": 1.54, "HSE06-D3(BJ)": 1.59, "rev-vdW-DF2": 1.5, "RPBE": 1.88, "ωB97M-V on a cluster": 1.73}, {"member": "hydroxylated monoclinic HfO₂(-111), with 2.3 terminal OH and 2.3 bridging OH per nm²", "note": "Its own record lists a doubt. Its largest rise ends at a product far above its lowest.", "r²SCAN+rVV10": 2.34, "HSE06-D3(BJ)": 2.43, "rev-vdW-DF2": 2.12, "RPBE": 1.98, "ωB97M-V": 2.39}, {"member": "hydroxylated α-Al₂O₃(0001), with 15.3 bridging OH per nm²", "note": "Its value was withheld."}, {"member": "α-cristobalite SiO₂(101) with 4.9 single silanols per nm²", "r²SCAN+rVV10": 2.48, "HSE06-D3(BJ)": 2.45, "rev-vdW-DF2": 2.34, "RPBE": 1.45, "ωB97M-V": 2.44}, {"member": "β-Si₃N₄(0001) with 6.0 NH₂ and 6.0 NH per nm²", "r²SCAN+rVV10": 2.01, "HSE06-D3(BJ)": 1.97, "rev-vdW-DF2": 1.89, "RPBE": 3.04, "ωB97M-V": 2.12}], "agreement": {"margin": 0.03, "all methods but RPBE and ωB97M-V on a cluster": {"on_each_member's_sign": {"agree": 4, "disagree": 0}, "on_each_pair's_order": {"agree": 5, "disagree": 0, "too_close_to_tell": 1}}, "all methods": {"on_each_member's_sign": {"agree": 4, "disagree": 0}, "on_each_pair's_order": {"agree": 2, "disagree": 4}}, "HSE06-D3(BJ) against r²SCAN+rVV10": {"on_each_member's_sign": {"agree": 4, "disagree": 0}, "on_each_pair's_order": {"agree": 5, "disagree": 0, "too_close_to_tell": 1}, "mean_difference": 0.0175, "mean_absolute_difference_as_percent_of_the_mean_size": 2.5, "mean_absolute_difference_in_changes_between_members_as_percent_of_their_mean_size": 14.9}, "rev-vdW-DF2 against r²SCAN+rVV10": {"on_each_member's_sign": {"agree": 4, "disagree": 0}, "on_each_pair's_order": {"agree": 6, "disagree": 0}, "mean_difference": -0.13, "mean_absolute_difference_as_percent_of_the_mean_size": 6.2, "mean_absolute_difference_in_changes_between_members_as_percent_of_their_mean_size": 17.8}, "ωB97M-V against r²SCAN+rVV10": {"on_each_member's_sign": {"agree": 3, "disagree": 0}, "on_each_pair's_order": {"agree": 3, "disagree": 0}, "mean_difference": 0.04, "mean_absolute_difference_as_percent_of_the_mean_size": 2.9, "mean_absolute_difference_in_changes_between_members_as_percent_of_their_mean_size": 31.9}, "RPBE against r²SCAN+rVV10": {"on_each_member's_sign": {"agree": 4, "disagree": 0}, "on_each_pair's_order": {"agree": 2, "disagree": 4}, "mean_difference": -0.005, "mean_absolute_difference_as_percent_of_the_mean_size": 33.0, "mean_absolute_difference_in_changes_between_members_as_percent_of_their_mean_size": 218.4}}}, {"quantity": "the saddle's energy from the gas, in eV", "methods_and_checks": [{"for": ["Si(100)-(2×1), with one H on each dimer atom"], "about": "Plane-wave PAW DFT on slabs in the DFT code, with no zero-point terms. A learned potential proposed the structures, r²SCAN+rVV10 converged them, and any other method is a single point on those. This sort of step hasn't been checked against measurements. Where 17 of our saddles' energies from the gas were set against experiments, mostly for small molecules on silicon and metals, r²SCAN+rVV10 was off by 0.38 eV on average (70% of their mean size), and too low in 16. On the same structures the error was 0.30 eV (55%) in rev-vdW-DF2, 0.28 eV (51%) in RPBE. RPBE has no dispersion term, so can put a state that dispersion binds, as it does a large adsorbed molecule, far too high. The methods' agreement is therefore also counted without it. A value “on a cluster” is a hybrid's on the slab, corrected to the named method on a cluster that is cut from it, and so isn't independent of that hybrid's."}, {"for": ["hydroxylated monoclinic HfO₂(-111), with 2.3 terminal OH and 2.3 bridging OH per nm²", "hydroxylated α-Al₂O₃(0001), with 15.3 bridging OH per nm²", "α-cristobalite SiO₂(101) with 4.9 single silanols per nm²", "β-Si₃N₄(0001) with 6.0 NH₂ and 6.0 NH per nm²"], "about": "Plane-wave PAW DFT on slabs in the DFT code, with no zero-point terms. A learned potential proposed the structures, r²SCAN+rVV10 converged them, and any other method is a single point on those. This sort of step missed our check against measurements. Against 4 measured apparent activation energies, of silanes with silica's OH and of water with Al–CH₃, with zero-point terms added, r²SCAN+rVV10 was off by 0.27 eV on average (31% of their mean size), and too low in 2. On the same structures the error was 0.26 eV (30%) in HSE06-D3(BJ), 0.28 eV (33%) in rev-vdW-DF2, 0.48 eV (56%) in RPBE. Of 5 differences over 0.3 eV between those cases, r²SCAN+rVV10 had the right sign in 3, and was off by 0.45 eV (55%) on average. One reference was measured in supercritical CO₂, and one is our slope through two measured rates. No barrier of a metal precursor, or on a nitride, was checked. As a rough test of energies, one molecule's ligand exchanges in r²SCAN+rVV10 released this share of a whole cycle's measured heat, which includes the film's condensation: 72% for Al₂O₃. RPBE has no dispersion term, so can put a state that dispersion binds, as it does a large adsorbed molecule, far too high. The methods' agreement is therefore also counted without it."}], "members": [{"member": "Si(100)-(2×1), with one H on each dimer atom", "r²SCAN+rVV10": 0.79, "HSE06-D3(BJ)": 0.63, "rev-vdW-DF2": 0.75, "RPBE": 1.88, "ωB97M-V on a cluster": 0.93}, {"member": "hydroxylated monoclinic HfO₂(-111), with 2.3 terminal OH and 2.3 bridging OH per nm²", "note": "Its own record lists a doubt. Its largest rise ends at a product far above its lowest. Its saddle is very loose, or another motion's.", "r²SCAN+rVV10": 0.23, "HSE06-D3(BJ)": 0.04, "rev-vdW-DF2": 0.4, "RPBE": 1.98, "ωB97M-V": 0.3}, {"member": "hydroxylated α-Al₂O₃(0001), with 15.3 bridging OH per nm²", "note": "Only a part of the step has a saddle."}, {"member": "α-cristobalite SiO₂(101) with 4.9 single silanols per nm²", "r²SCAN+rVV10": 0.06, "HSE06-D3(BJ)": 0.17, "rev-vdW-DF2": 0.19, "RPBE": 1.45, "ωB97M-V": 0.08}, {"member": "β-Si₃N₄(0001) with 6.0 NH₂ and 6.0 NH per nm²", "r²SCAN+rVV10": 1.06, "HSE06-D3(BJ)": 1.16, "rev-vdW-DF2": 1.18, "RPBE": 3.04, "ωB97M-V": 1.32}], "agreement": {"margin": 0.03, "all methods but RPBE and ωB97M-V on a cluster": {"on_each_member's_sign": {"agree": 4, "disagree": 0}, "on_each_pair's_order": {"agree": 5, "disagree": 1}}, "all methods": {"on_each_member's_sign": {"agree": 4, "disagree": 0}, "on_each_pair's_order": {"agree": 4, "disagree": 2}}, "HSE06-D3(BJ) against r²SCAN+rVV10": {"on_each_member's_sign": {"agree": 4, "disagree": 0}, "on_each_pair's_order": {"agree": 5, "disagree": 1}, "mean_difference": -0.035, "mean_absolute_difference_as_percent_of_the_mean_size": 26.2, "mean_absolute_difference_in_changes_between_members_as_percent_of_their_mean_size": 32.6}, "rev-vdW-DF2 against r²SCAN+rVV10": {"on_each_member's_sign": {"agree": 4, "disagree": 0}, "on_each_pair's_order": {"agree": 6, "disagree": 0}, "mean_difference": 0.095, "mean_absolute_difference_as_percent_of_the_mean_size": 21.5, "mean_absolute_difference_in_changes_between_members_as_percent_of_their_mean_size": 18.0}, "ωB97M-V against r²SCAN+rVV10": {"on_each_member's_sign": {"agree": 3, "disagree": 0}, "on_each_pair's_order": {"agree": 3, "disagree": 0}, "mean_difference": 0.117, "mean_absolute_difference_as_percent_of_the_mean_size": 25.9, "mean_absolute_difference_in_changes_between_members_as_percent_of_their_mean_size": 24.0}, "RPBE against r²SCAN+rVV10": {"on_each_member's_sign": {"agree": 4, "disagree": 0}, "on_each_pair's_order": {"agree": 5, "disagree": 1}, "mean_difference": 1.55, "mean_absolute_difference_as_percent_of_the_mean_size": 290.2, "mean_absolute_difference_in_changes_between_members_as_percent_of_their_mean_size": 85.1}}}, {"quantity": "the adsorption energy, in eV", "methods_and_checks": [{"for": ["Si(100)-(2×1), with one H on each dimer atom"], "about": "Plane-wave PAW DFT on slabs in the DFT code, with no zero-point terms. A learned potential proposed the structures, r²SCAN+rVV10 converged them, and any other method is a single point on those. This sort of step hasn't been checked against measurements. Where 17 of our saddles' energies from the gas were set against experiments, mostly for small molecules on silicon and metals, r²SCAN+rVV10 was off by 0.38 eV on average (70% of their mean size), and too low in 16. On the same structures the error was 0.30 eV (55%) in rev-vdW-DF2, 0.28 eV (51%) in RPBE. RPBE has no dispersion term, so can put a state that dispersion binds, as it does a large adsorbed molecule, far too high. The methods' agreement is therefore also counted without it. A value “on a cluster” is a hybrid's on the slab, corrected to the named method on a cluster that is cut from it, and so isn't independent of that hybrid's."}, {"for": ["hydroxylated monoclinic HfO₂(-111), with 2.3 terminal OH and 2.3 bridging OH per nm²", "hydroxylated α-Al₂O₃(0001), with 15.3 bridging OH per nm²", "α-cristobalite SiO₂(101) with 4.9 single silanols per nm²", "β-Si₃N₄(0001) with 6.0 NH₂ and 6.0 NH per nm²"], "about": "Plane-wave PAW DFT on slabs in the DFT code, with no zero-point terms. A learned potential proposed the structures, r²SCAN+rVV10 converged them, and any other method is a single point on those. This sort of step missed our check against measurements. Against 4 measured apparent activation energies, of silanes with silica's OH and of water with Al–CH₃, with zero-point terms added, r²SCAN+rVV10 was off by 0.27 eV on average (31% of their mean size), and too low in 2. On the same structures the error was 0.26 eV (30%) in HSE06-D3(BJ), 0.28 eV (33%) in rev-vdW-DF2, 0.48 eV (56%) in RPBE. Of 5 differences over 0.3 eV between those cases, r²SCAN+rVV10 had the right sign in 3, and was off by 0.45 eV (55%) on average. One reference was measured in supercritical CO₂, and one is our slope through two measured rates. No barrier of a metal precursor, or on a nitride, was checked. As a rough test of energies, one molecule's ligand exchanges in r²SCAN+rVV10 released this share of a whole cycle's measured heat, which includes the film's condensation: 72% for Al₂O₃. RPBE has no dispersion term, so can put a state that dispersion binds, as it does a large adsorbed molecule, far too high. The methods' agreement is therefore also counted without it."}], "members": [{"member": "Si(100)-(2×1), with one H on each dimer atom", "r²SCAN+rVV10": -0.58, "HSE06-D3(BJ)": -0.74, "rev-vdW-DF2": -0.57, "RPBE": 0.36, "ωB97M-V on a cluster": -0.7}, {"member": "hydroxylated monoclinic HfO₂(-111), with 2.3 terminal OH and 2.3 bridging OH per nm²", "note": "Its own record lists a doubt. Its largest rise ends at a product far above its lowest.", "r²SCAN+rVV10": -1.11, "HSE06-D3(BJ)": -1.3, "rev-vdW-DF2": -0.87, "RPBE": 0.45, "ωB97M-V": -1.17}, {"member": "hydroxylated α-Al₂O₃(0001), with 15.3 bridging OH per nm²", "note": "Its own record lists a doubt.", "r²SCAN+rVV10": -1.04, "HSE06-D3(BJ)": -1.17, "rev-vdW-DF2": -0.9, "RPBE": 0.3, "ωB97M-V": -1.15}, {"member": "α-cristobalite SiO₂(101) with 4.9 single silanols per nm²", "r²SCAN+rVV10": -1.02, "HSE06-D3(BJ)": -1.08, "rev-vdW-DF2": -0.89, "RPBE": 0.09, "ωB97M-V": -1.05}, {"member": "β-Si₃N₄(0001) with 6.0 NH₂ and 6.0 NH per nm²", "r²SCAN+rVV10": -0.73, "HSE06-D3(BJ)": -0.8, "rev-vdW-DF2": -0.62, "RPBE": 0.3, "ωB97M-V": -0.8}], "agreement": {"margin": 0.03, "all methods but RPBE and ωB97M-V on a cluster": {"on_each_member's_sign": {"agree": 5, "disagree": 0}, "on_each_pair's_order": {"agree": 7, "disagree": 0, "too_close_to_tell": 3}}, "all methods": {"on_each_member's_sign": {"agree": 0, "disagree": 5}, "on_each_pair's_order": {"agree": 4, "disagree": 5, "too_close_to_tell": 1}}, "HSE06-D3(BJ) against r²SCAN+rVV10": {"on_each_member's_sign": {"agree": 5, "disagree": 0}, "on_each_pair's_order": {"agree": 9, "disagree": 0, "too_close_to_tell": 1}, "mean_difference": -0.122, "mean_absolute_difference_as_percent_of_the_mean_size": 13.6, "mean_absolute_difference_in_changes_between_members_as_percent_of_their_mean_size": 25.5}, "rev-vdW-DF2 against r²SCAN+rVV10": {"on_each_member's_sign": {"agree": 5, "disagree": 0}, "on_each_pair's_order": {"agree": 7, "disagree": 0, "too_close_to_tell": 3}, "mean_difference": 0.126, "mean_absolute_difference_as_percent_of_the_mean_size": 14.1, "mean_absolute_difference_in_changes_between_members_as_percent_of_their_mean_size": 35.8}, "ωB97M-V against r²SCAN+rVV10": {"on_each_member's_sign": {"agree": 4, "disagree": 0}, "on_each_pair's_order": {"agree": 4, "disagree": 0, "too_close_to_tell": 2}, "mean_difference": -0.0675, "mean_absolute_difference_as_percent_of_the_mean_size": 6.9, "mean_absolute_difference_in_changes_between_members_as_percent_of_their_mean_size": 21.6}, "RPBE against r²SCAN+rVV10": {"on_each_member's_sign": {"agree": 0, "disagree": 5}, "on_each_pair's_order": {"agree": 4, "disagree": 4, "too_close_to_tell": 2}, "mean_difference": 1.2, "mean_absolute_difference_as_percent_of_the_mean_size": 133.5, "mean_absolute_difference_in_changes_between_members_as_percent_of_their_mean_size": 113.1}}}, {"quantity": "the reaction energy, in eV", "methods_and_checks": [{"for": ["Si(100)-(2×1), with one H on each dimer atom"], "about": "Plane-wave PAW DFT on slabs in the DFT code, with no zero-point terms. A learned potential proposed the structures, r²SCAN+rVV10 converged them, and any other method is a single point on those. This sort of step hasn't been checked against measurements. Where 17 of our saddles' energies from the gas were set against experiments, mostly for small molecules on silicon and metals, r²SCAN+rVV10 was off by 0.38 eV on average (70% of their mean size), and too low in 16. On the same structures the error was 0.30 eV (55%) in rev-vdW-DF2, 0.28 eV (51%) in RPBE. RPBE has no dispersion term, so can put a state that dispersion binds, as it does a large adsorbed molecule, far too high. The methods' agreement is therefore also counted without it. A value “on a cluster” is a hybrid's on the slab, corrected to the named method on a cluster that is cut from it, and so isn't independent of that hybrid's."}, {"for": ["hydroxylated monoclinic HfO₂(-111), with 2.3 terminal OH and 2.3 bridging OH per nm²", "hydroxylated α-Al₂O₃(0001), with 15.3 bridging OH per nm²", "α-cristobalite SiO₂(101) with 4.9 single silanols per nm²", "β-Si₃N₄(0001) with 6.0 NH₂ and 6.0 NH per nm²"], "about": "Plane-wave PAW DFT on slabs in the DFT code, with no zero-point terms. A learned potential proposed the structures, r²SCAN+rVV10 converged them, and any other method is a single point on those. This sort of step missed our check against measurements. Against 4 measured apparent activation energies, of silanes with silica's OH and of water with Al–CH₃, with zero-point terms added, r²SCAN+rVV10 was off by 0.27 eV on average (31% of their mean size), and too low in 2. On the same structures the error was 0.26 eV (30%) in HSE06-D3(BJ), 0.28 eV (33%) in rev-vdW-DF2, 0.48 eV (56%) in RPBE. Of 5 differences over 0.3 eV between those cases, r²SCAN+rVV10 had the right sign in 3, and was off by 0.45 eV (55%) on average. One reference was measured in supercritical CO₂, and one is our slope through two measured rates. No barrier of a metal precursor, or on a nitride, was checked. As a rough test of energies, one molecule's ligand exchanges in r²SCAN+rVV10 released this share of a whole cycle's measured heat, which includes the film's condensation: 72% for Al₂O₃. RPBE has no dispersion term, so can put a state that dispersion binds, as it does a large adsorbed molecule, far too high. The methods' agreement is therefore also counted without it."}], "members": [{"member": "Si(100)-(2×1), with one H on each dimer atom", "note": "In RPBE another of its products lies lower.", "r²SCAN+rVV10": 0.47, "HSE06-D3(BJ)": 0.34, "rev-vdW-DF2": 0.44, "RPBE": 0.84}, {"member": "hydroxylated monoclinic HfO₂(-111), with 2.3 terminal OH and 2.3 bridging OH per nm²", "note": "Its own record lists a doubt. Its largest rise ends at a product far above its lowest.", "r²SCAN+rVV10": -0.2, "HSE06-D3(BJ)": -0.29, "rev-vdW-DF2": 0.05, "RPBE": 0.79, "ωB97M-V": -0.3}, {"member": "hydroxylated α-Al₂O₃(0001), with 15.3 bridging OH per nm²", "note": "Its own record lists a doubt.", "r²SCAN+rVV10": 0.56, "HSE06-D3(BJ)": 0.41, "rev-vdW-DF2": 0.65, "RPBE": 1.09, "ωB97M-V": 0.41}, {"member": "α-cristobalite SiO₂(101) with 4.9 single silanols per nm²", "r²SCAN+rVV10": 1.03, "HSE06-D3(BJ)": 0.96, "rev-vdW-DF2": 1.1, "RPBE": 1.22, "ωB97M-V": 0.86}, {"member": "β-Si₃N₄(0001) with 6.0 NH₂ and 6.0 NH per nm²", "r²SCAN+rVV10": 1.16, "HSE06-D3(BJ)": 1.06, "rev-vdW-DF2": 1.15, "RPBE": 1.4, "ωB97M-V": 1.09}], "agreement": {"margin": 0.03, "all methods but RPBE": {"on_each_member's_sign": {"agree": 4, "disagree": 1}, "on_each_pair's_order": {"agree": 10, "disagree": 0}}, "all methods": {"on_each_member's_sign": {"agree": 4, "disagree": 1}, "on_each_pair's_order": {"agree": 10, "disagree": 0}}, "HSE06-D3(BJ) against r²SCAN+rVV10": {"on_each_member's_sign": {"agree": 5, "disagree": 0}, "on_each_pair's_order": {"agree": 10, "disagree": 0}, "mean_difference": -0.108, "mean_absolute_difference_as_percent_of_the_mean_size": 15.8, "mean_absolute_difference_in_changes_between_members_as_percent_of_their_mean_size": 6.1}, "rev-vdW-DF2 against r²SCAN+rVV10": {"on_each_member's_sign": {"agree": 4, "disagree": 1}, "on_each_pair's_order": {"agree": 10, "disagree": 0}, "mean_difference": 0.074, "mean_absolute_difference_as_percent_of_the_mean_size": 13.2, "mean_absolute_difference_in_changes_between_members_as_percent_of_their_mean_size": 20.1}, "ωB97M-V against r²SCAN+rVV10": {"on_each_member's_sign": {"agree": 4, "disagree": 0}, "on_each_pair's_order": {"agree": 6, "disagree": 0}, "mean_difference": -0.122, "mean_absolute_difference_as_percent_of_the_mean_size": 16.6, "mean_absolute_difference_in_changes_between_members_as_percent_of_their_mean_size": 7.7}, "RPBE against r²SCAN+rVV10": {"on_each_member's_sign": {"agree": 4, "disagree": 1}, "on_each_pair's_order": {"agree": 10, "disagree": 0}, "mean_difference": 0.464, "mean_absolute_difference_as_percent_of_the_mean_size": 67.8, "mean_absolute_difference_in_changes_between_members_as_percent_of_their_mean_size": 57.6}}}]}